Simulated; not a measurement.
{"formula": "KLi3Pa4S12", "space_group": "Im-3", "property": "electric field gradients and quadrupole couplings", "method": {"name": "r²SCAN", "program": "dft", "known_error": "In our tests on 74 crystals, 83 quadrupole couplings of various elements lay typically 10% from the measured ones, and within 25% four times in five, though small ones can be far off."}, "notes": ["The gradients are for atoms at rest. Vzz is the tensor's principal value of largest size. A coupling is the size of eQVzz/h, for the isotope's tabulated quadrupole moment Q (Stone, IAEA, INDC(NDS)-0833, 2021). The gradients are calculated with harder PAW data than usual, which can change the gradients at elements other than Pa by about a tenth.", "Spin–orbit coupling is left out, which can move the gradients at and beside Pa. In our tests it moved some heavy elements' by next to nothing, and Bi's in Bi₂Se₃ by over half.", "The remaining notes are on the crystal's structure and ground state.", "Few compounds of Pa have been made, so a missing competing phase is likelier than usual.", "The gap in r²SCAN is typically 20 to 30% too narrow, by our tests.", "With spin–orbit coupling a gap in r²SCAN is usually too narrow, so it needn't be nearer the real one than the gap without."], "structure": {"cell": {"a": 9.914}, "sites": [["K", "2a", 0, 0, 0], ["Li", "6b", 0, 0.5, 0.5], ["Pa", "8c", 0.25, 0.25, 0.25], ["S", "24g", 0, 0.1787, 0.3067]], "relaxed_in": "r²SCAN", "starting_structure": "a calculated one from the Alexandria database"}, "values": {"sites": {"K": {"Vzz_1e21_V_per_m2": 0.0}, "Li": {"Vzz_1e21_V_per_m2": 0.172, "asymmetry": 0.1, "isotope": "7Li", "quadrupole_coupling_size_MHz": 0.167, "highest_NQR_line_MHz": 0.083}, "Pa": {"Vzz_1e21_V_per_m2": -1.51, "asymmetry": 0.0, "Vzz_axis": "along ⟨111⟩"}, "S": {"Vzz_1e21_V_per_m2": 0.26, "asymmetry": 0.31, "isotope": "33S", "quadrupole_coupling_size_MHz": 0.444, "highest_NQR_line_MHz": 0.226}}}, "ground_state": {"method": "r²SCAN", "program": "dft", "energy_above_hull_meV_per_atom": 54, "magnetic_order": "none"}, "notes_on_the_results": {"notes": ["Among the atoms of Pa, Vzz lies along 4 different directions."]}, "run_times": {"this_property": ["r²SCAN single point with electric field gradients (20 atoms, 5×5×5 k-mesh, 800 eV cutoff): 28 s on 16 vCPUs (Intel Xeon)."]}}